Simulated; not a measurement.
{"series": "Permittivity and gap: perovskite CaTiO₃ with 2 M for Ca and 2 Sc for Ti in 8 formula units, with its cations in a quasi-random order, stress-free", "what_changes": "M", "about": "These values are gathered from the members' own records, and the series may have further members that aren't given here. A pair of members is compared in the methods that have both. The methods disagree on it if two put it in opposite orders, each by more than any stated margin, and it's otherwise too close to tell if one is within that margin. Signs are counted likewise. A percentage is null where the mean size is within the margin. Agreement between methods doesn't show that they're right.", "quantities": [{"quantity": "1000 over the mean static permittivity", "methods_and_checks": ["DFT in VASP at 0 K, in small ordered cells, from structures that the learned potential PET-MAD proposed. Each functional has its own relaxations. A ferroelectric cell's permittivity is that of one frozen domain. So a dopant or strain that makes it more polar can lower it here, and yet raise it at room temperature, by bringing the Curie point nearer. No such permittivity has a check against measurements. Of the checks against measurements that bear on such cells, r²SCAN+rVV10 passed 2 and missed 3, as the members' records say. It missed the check of changes with doping and alloying. A doped cell is one arrangement in one shape of cell, either of which can decide the sign of a change. Undoped CaTiO₃'s permittivity in r²SCAN+rVV10 is about 290 to 590 along its axes, against a measured 170 at room temperature (quoted by Železný and others)."], "members": [{"member": "Bi", "note": "As the cell repeats, its added Bi and Sc atoms form endless rows of sites under 4 Å apart. By formal charges, its ions' shifts give a polarisation in µC/cm² of 17 in r²SCAN+rVV10, 15.9 in PBEsol and 12.3 in the LDA. Its own record lists a doubt.", "r²SCAN+rVV10": 12.2, "PBEsol": 12.8, "LDA": 10.1}, {"member": "La", "note": "As the cell repeats, its added La and Sc atoms form endless rows of sites under 4 Å apart. By formal charges, its ions' shifts give a polarisation in µC/cm² of 7.5 in r²SCAN+rVV10, 8.5 in PBEsol and 3.8 in the LDA. Its own record lists a doubt.", "r²SCAN+rVV10": 7.2, "PBEsol": 8.0, "LDA": 3.7}], "agreement": {"margin": 0.4, "all methods": {"on_each_member's_sign": {"agree": 2, "disagree": 0}, "on_each_pair's_order": {"agree": 1, "disagree": 0}}, "PBEsol against r²SCAN+rVV10": {"on_each_member's_sign": {"agree": 2, "disagree": 0}, "on_each_pair's_order": {"agree": 1, "disagree": 0}, "mean_difference": 0.7, "mean_absolute_difference_as_percent_of_the_mean_size": 7.2, "mean_absolute_difference_in_changes_between_members_as_percent_of_their_mean_size": 4.0}, "LDA against r²SCAN+rVV10": {"on_each_member's_sign": {"agree": 2, "disagree": 0}, "on_each_pair's_order": {"agree": 1, "disagree": 0}, "mean_difference": -2.8, "mean_absolute_difference_as_percent_of_the_mean_size": 28.9, "mean_absolute_difference_in_changes_between_members_as_percent_of_their_mean_size": 28.0}}}, {"quantity": "the permittivity between fields of ±1 MV/cm along the most polarisable axis", "methods_and_checks": ["DFT in VASP at 0 K, in small ordered cells, from structures that the learned potential PET-MAD proposed. Each functional has its own relaxations. Of the checks against measurements that bear on such cells, r²SCAN+rVV10 passed none and missed 1, as the members' records say. A doped cell is one arrangement in one shape of cell, either of which can decide the sign of a change."], "members": [{"member": "Bi", "note": "As the cell repeats, its added Bi and Sc atoms form endless rows of sites under 4 Å apart. The field switches it in PBEsol and the LDA. Its own record lists a doubt.", "r²SCAN+rVV10": 145.0, "PBEsol": 150.0, "LDA": 176.0}, {"member": "La", "note": "As the cell repeats, its added La and Sc atoms form endless rows of sites under 4 Å apart. The field switches it in r²SCAN+rVV10 and PBEsol. Its own record lists a doubt.", "r²SCAN+rVV10": 176.0, "PBEsol": 186.0, "LDA": 151.0}], "agreement": {"margin": 4.5, "all methods": {"on_each_member's_sign": {"agree": 2, "disagree": 0}, "on_each_pair's_order": {"agree": 0, "disagree": 1}}, "PBEsol against r²SCAN+rVV10": {"on_each_member's_sign": {"agree": 2, "disagree": 0}, "on_each_pair's_order": {"agree": 1, "disagree": 0}, "mean_difference": 7.5, "mean_absolute_difference_as_percent_of_the_mean_size": 4.7, "mean_absolute_difference_in_changes_between_members_as_percent_of_their_mean_size": 16.1}, "LDA against r²SCAN+rVV10": {"on_each_member's_sign": {"agree": 2, "disagree": 0}, "on_each_pair's_order": {"agree": 0, "disagree": 1}, "mean_difference": 3.0, "mean_absolute_difference_as_percent_of_the_mean_size": 17.4, "mean_absolute_difference_in_changes_between_members_as_percent_of_their_mean_size": 180.6}}}, {"quantity": "the gap, in eV", "methods_and_checks": ["DFT in VASP at 0 K, in small ordered cells, from structures that the learned potential PET-MAD proposed. Each functional has its own relaxations, but for the hybrids and any G₀W₀, which are on the r²SCAN+rVV10 structures. Of the checks against measurements that bear on such cells, HSE06 passed 1 and missed none, as the members' records say. A doped cell is one arrangement in one shape of cell, either of which can decide the sign of a change."], "members": [{"member": "Bi", "note": "As the cell repeats, its added Bi and Sc atoms form endless rows of sites under 4 Å apart. Its own record lists a doubt.", "r²SCAN+rVV10": 2.41, "PBEsol": 2.07, "LDA": 1.89, "HSE06": 3.4, "dielectric-dependent hybrid": 3.45}, {"member": "La", "note": "As the cell repeats, its added La and Sc atoms form endless rows of sites under 4 Å apart. Its own record lists a doubt.", "r²SCAN+rVV10": 2.57, "PBEsol": 2.2, "LDA": 2.06, "HSE06": 3.74, "dielectric-dependent hybrid": 3.8}], "agreement": {"margin": 0.02, "all methods": {"on_each_member's_sign": {"agree": 2, "disagree": 0}, "on_each_pair's_order": {"agree": 1, "disagree": 0}}, "PBEsol against r²SCAN+rVV10": {"on_each_member's_sign": {"agree": 2, "disagree": 0}, "on_each_pair's_order": {"agree": 1, "disagree": 0}, "mean_difference": -0.355, "mean_absolute_difference_as_percent_of_the_mean_size": 14.3, "mean_absolute_difference_in_changes_between_members_as_percent_of_their_mean_size": 18.7}, "LDA against r²SCAN+rVV10": {"on_each_member's_sign": {"agree": 2, "disagree": 0}, "on_each_pair's_order": {"agree": 1, "disagree": 0}, "mean_difference": -0.515, "mean_absolute_difference_as_percent_of_the_mean_size": 20.7, "mean_absolute_difference_in_changes_between_members_as_percent_of_their_mean_size": 6.3}, "HSE06 against r²SCAN+rVV10": {"on_each_member's_sign": {"agree": 2, "disagree": 0}, "on_each_pair's_order": {"agree": 1, "disagree": 0}, "mean_difference": 1.08, "mean_absolute_difference_as_percent_of_the_mean_size": 43.4, "mean_absolute_difference_in_changes_between_members_as_percent_of_their_mean_size": 112.5}, "dielectric-dependent hybrid against r²SCAN+rVV10": {"on_each_member's_sign": {"agree": 2, "disagree": 0}, "on_each_pair's_order": {"agree": 1, "disagree": 0}, "mean_difference": 1.14, "mean_absolute_difference_as_percent_of_the_mean_size": 45.6, "mean_absolute_difference_in_changes_between_members_as_percent_of_their_mean_size": 118.8}}}]}